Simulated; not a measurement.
{"reaction": "GaMe2(hmds) → GaMe2 + hmds", "what": "Loss of hmds from (bis(trimethylsilyl)amido)dimethylgallium as a radical, in the gas", "ligands": {"Me": "methyl", "hmds": "bis(trimethylsilyl)amido"}, "about": "Each species is calculated as one uncharged molecule in vacuum, in its lowest form found, whatever its form in a real solid, liquid or vapour. Molecules are chosen to fill series, and some have never been made.", "series": ["Loss of hmds from MMe2(hmds) as a radical, in the gas", "Loss of X from GaMe2X as a radical, in the gas", "Loss of hmds from Ga(hmds)Z2 as a radical, in the gas"], "method": {"program": "The DFT code, in Gaussian basis sets, with all electrons and scalar relativity (X2C).", "structures": "Shapes, conformers and spins were searched with the learned potential OrbMol-v2. The lowest few of each spin were then relaxed in PBE0-D3(BJ), which also gave the harmonic vibrations. That used x2c-TZVPPall on C and H, and the energies' basis on other atoms.", "energies": "Single points on those structures, each with a search for lower electronic states, in x2c-TZVPPall (quadruple zeta from K on) with added diffuse functions, and with no counterpoise correction. Open shells are unrestricted, and so is a singlet where that lowers it. Each species has the spin that is lowest in ωB97M-V, which is the main method. ωB97M(2) is a double hybrid.", "CCSD(T)": "On restricted Hartree–Fock orbitals, in x2c-TZVPPall, plus MP2's change on going to x2c-QZVPPall with added diffuse functions. Hf to Hg instead have cc-pwCVTZ-PP and cc-pwCVQZ-PP, with core potentials. The valence is correlated, with any shells just under it, and the rest is frozen. It isn't extrapolated to a complete basis.", "thermal_terms": "An ideal gas at 1 bar, of rigid rotors with PBE0-D3(BJ)'s unscaled harmonic vibrations. The entropy of modes under about 100 cm⁻¹ is damped by Grimme's formula. Only one conformer counts, so entropies and free energies of floppy molecules are rough. All the methods share these terms, and the spin–orbit shift.", "charges_and_bond_orders": "Intrinsic charges and spin populations come from the DFT code's own form of intrinsic atomic orbitals, and bond orders are Wiberg–Mayer indices in similar orbitals.", "spin_orbit_coupling": "Only degenerate radicals' first-order lowering is counted, from their PBE0 orbitals, or for a free atom from the DFT code's built-in PBE atom."}, "check_against_measurements": "This reaction counts as unchecked, as the check had too few cases like it. On 36 measured main-group bond enthalpies (nearly all to H, halogens or alkyls, and none of them to Ga or In), ωB97M-V is off by a mean of 10 kJ/mol (3.1%), and passes the marks that were set beforehand.", "check_of_the_search": "Of 139 random reactions that were searched again, with 2.5 times the effort and other random starts, 0 of 263 species and 2 of 32 saddles came out over 4 kJ/mol lower. The largest fall in a barrier was 41 kJ/mol (13%). The reaction enthalpies moved by a mean of 0.1 kJ/mol (0.04%). That leaves out 1 whose repeat hadn't ended.", "products_less_reactants": {"enthalpy_at_298_K_kJ_per_mol": {"ωB97M-V": 404.4, "PBE0-D3(BJ)": 390.1, "r²SCAN-D4": 378.0, "ωB97M(2)": 413.6, "CCSD(T)": 417.4}, "agreement": "The 5 values agree on its sign. They span 39 kJ/mol, or 10% of ωB97M-V's.", "its_parts_kJ_per_mol": {"ωB97M-V electronic energy": 415.1, "spin–orbit shift": 0.0, "PBE0-D3(BJ) zero-point energy": -13.4, "heating to 298 K": 2.7}, "PBE0-D3(BJ)_entropy_at_298_K_J_per_mol_K": 215, "ωB97M-V_Gibbs_energy_at_1_bar_kJ_per_mol": {"298 K": 340, "500 K": 297, "700 K": 254}, "D3(BJ)_dispersion's_part_of_PBE0's_value_kJ_per_mol": 26.3}, "the_broken_bond_in_PBE0-D3(BJ)": {"ligand": "hmds", "distances_Å": {"Ga–N": 1.864}, "bond_order": 0.85, "relaxed_force_constant_N_per_m": 279, "ligand's_intrinsic_charge_e": -0.36, "ligand's_Bader_charge_e": -0.6, "electronic_energy_to_part_the_unrelaxed_fragments_kJ_per_mol": 412, "their_relaxation_afterwards_kJ_per_mol": {"the rest": -2, "the ligand": -11}}, "ceilings_on_the_rate": {"method": "A rough ceiling, as no path was searched: the equilibrium constant, times the rate at which the two products would rejoin if every collision of hard spheres 5 Å across did so, and at most kT/h. A barrier to rejoining, a change of spin or the need to line up makes the real rate lower, perhaps by powers of ten. It's the forward rate alone, in the high-pressure limit, so a small molecule at a reactor's pressure can be far slower, and a surface far faster. The rates aren't checked against measurements, and an error of 10 kJ/mol changes one 8-fold at 300 °C. The methods share their entropies, whose error can be tenfold too, and isn't in the spread.", "200 °C": {"log10_of_the_rate_per_s": {"ωB97M-V": -23.7, "PBE0-D3(BJ)": -22.1, "r²SCAN-D4": -20.8, "ωB97M(2)": -24.7, "CCSD(T)": -25.1}, "spread_across_methods_in_powers_of_ten": 4.4, "in_ωB97M-V": {"set_by": "the products' parting", "ΔH_kJ_per_mol": 403, "log10_of_the_prefactor_of_exp(−ΔH/RT)_per_s": 20.8}}, "300 °C": {"log10_of_the_rate_per_s": {"ωB97M-V": -16.0, "PBE0-D3(BJ)": -14.7, "r²SCAN-D4": -13.6, "ωB97M(2)": -16.8, "CCSD(T)": -17.2}, "spread_across_methods_in_powers_of_ten": 3.6, "in_ωB97M-V": {"set_by": "the products' parting", "ΔH_kJ_per_mol": 402, "log10_of_the_prefactor_of_exp(−ΔH/RT)_per_s": 20.7}}, "400 °C": {"log10_of_the_rate_per_s": {"ωB97M-V": -10.6, "PBE0-D3(BJ)": -9.5, "r²SCAN-D4": -8.5, "ωB97M(2)": -11.3, "CCSD(T)": -11.6}, "spread_across_methods_in_powers_of_ten": 3.1, "in_ωB97M-V": {"set_by": "the products' parting", "ΔH_kJ_per_mol": 401, "log10_of_the_prefactor_of_exp(−ΔH/RT)_per_s": 20.5}}}, "species": [{"species": "GaMe2(hmds)", "name": "(bis(trimethylsilyl)amido)dimethylgallium", "formula": "C8H24GaNSi2", "spin": "singlet", "starts_relaxed": {"by the learned potential": 32, "by DFT, until clearly higher": 1}, "in_PBE0-D3(BJ)": {"bonds_to_the_centre": [{"ligand": "Me", "count": 2, "distances_Å": {"Ga–C": 1.957}, "bond_order": 0.87, "relaxed_force_constant_N_per_m": 231, "ligand's_intrinsic_charge_e": -0.3}, {"ligand": "hmds", "count": 1, "distances_Å": {"Ga–N": 1.864}, "bond_order": 0.85, "relaxed_force_constant_N_per_m": 279, "ligand's_intrinsic_charge_e": -0.36}], "angles_degrees": {"C–Ga–C": [122], "C–Ga–N": [119]}, "centre's_charge_e": {"intrinsic": 0.95, "Bader": 1.44}, "dipole_moment_D": 0.67, "highest_filled_level_eV": -6.58, "orbital_gap_eV": 6.17, "zero_point_energy_kJ_per_mol": 788.9, "entropy_at_298_K_J_per_mol_K": 636, "strongest_harmonic_infrared_bands_[cm⁻¹,km/mol]": [[836, 142], [856, 160], [908, 413], [987, 564], [1270, 159]], "atoms_Å": "Ga 0.000 0.000 0.000; C 0.271 -1.840 -0.611; H -0.404 -2.523 -0.090; H 1.291 -2.154 -0.375; H 0.115 -1.944 -1.684; C 0.307 0.548 1.854; H 0.064 1.598 2.019; H -0.313 -0.059 2.519; H 1.347 0.379 2.141; C -0.637 4.117 -0.276; Si 0.258 2.798 -1.261; C 0.492 3.405 -3.021; C 1.977 2.580 -0.531; N -0.573 1.279 -1.229; Si -1.906 0.878 -2.259; C -2.893 -0.521 -1.483; C -1.347 0.328 -3.961; C -3.079 2.331 -2.441; H -0.775 3.800 0.761; H -1.625 4.320 -0.694; H -0.075 5.055 -0.269; H 1.035 4.354 -3.016; H -0.452 3.570 -3.542; H 1.076 2.689 -3.604; H 2.537 1.802 -1.060; H 1.958 2.328 0.531; H 2.542 3.510 -0.632; H -2.336 -1.458 -1.436; H -3.221 -0.265 -0.471; H -3.793 -0.709 -2.075; H -2.199 0.033 -4.580; H -0.672 -0.528 -3.889; H -0.816 1.127 -4.481; H -3.480 2.628 -1.469; H -3.922 2.051 -3.079; H -2.605 3.206 -2.889"}}, {"species": "GaMe2", "name": "dimethylgallium", "formula": "C2H6Ga", "spin": "doublet", "⟨S²⟩_in_ωB97M-V": 0.752, "starts_relaxed": {"by the learned potential": 16, "by DFT, until clearly higher": 1}, "in_PBE0-D3(BJ)": {"bonds_to_the_centre": [{"ligand": "Me", "count": 2, "distances_Å": {"Ga–C": 1.987}, "bond_order": 0.91, "relaxed_force_constant_N_per_m": 194, "ligand's_intrinsic_charge_e": -0.29}], "angles_degrees": {"C–Ga–C": [119]}, "centre's_charge_e": {"intrinsic": 0.59, "Bader": 0.81}, "centre's_intrinsic_spin_population": 0.76, "dipole_moment_D": 0.6, "highest_filled_level_eV": -4.92, "orbital_gap_eV": 3.0, "zero_point_energy_kJ_per_mol": 183.1, "entropy_at_298_K_J_per_mol_K": 323, "strongest_harmonic_infrared_bands_[cm⁻¹,km/mol]": [[501, 15], [542, 47], [774, 46], [3034, 21], [3117, 23]], "atoms_Å": "Ga 0.000 0.000 0.000; C -1.288 1.513 0.033; H -2.284 1.221 0.361; H -0.901 2.288 0.702; H -1.352 1.936 -0.973; C 1.880 0.365 -0.533; H 2.501 -0.528 -0.547; H 2.306 1.087 0.170; H 1.880 0.819 -1.527"}}, {"species": "hmds", "name": "bis(trimethylsilyl)aminyl radical", "formula": "C6H18NSi2", "smiles": "C[Si](C)(C)[N][Si](C)(C)C", "spin": "doublet", "⟨S²⟩_in_ωB97M-V": 0.754}], "run_times": ["search over shapes, conformers and spins, with the learned potential OrbMol-v2, 3 runs (9 to 36 atoms): 27 to 495 s each on 4 vCPUs (AMD EPYC, Intel Xeon).", "PBE0-D3(BJ) relaxations and vibrations, in the DFT code (36 atoms): 325 s on 16 vCPUs (AMD EPYC).", "single points in four functionals, with PBE0's charges and bond orders, in the DFT code (36 atoms): 214 s on 16 vCPUs (AMD EPYC).", "PBE0-D3(BJ) relaxations and vibrations, in the DFT code (9 atoms): 87 s on 4 vCPUs (AMD EPYC).", "single points in four functionals, with PBE0's charges and bond orders, in the DFT code (9 atoms): 61 s on 4 vCPUs (AMD EPYC).", "PBE0-D3(BJ) relaxations and vibrations, in the DFT code (27 atoms): 251 s on 8 vCPUs (AMD EPYC).", "single points in four functionals, with PBE0's charges and bond orders, in the DFT code (27 atoms): 218 s on 8 vCPUs (AMD EPYC).", "CCSD(T) in a triple-zeta basis, and MP2 in a quadruple-zeta one, in the DFT code, 2 runs (27 to 36 atoms): 61 to 80 s each on one H200.", "CCSD(T) in a triple-zeta basis, and MP2 in a quadruple-zeta one, in the DFT code (9 atoms): 42 s on 8 vCPUs (AMD EPYC).", "PBE0-D3(BJ) single points of the two unrelaxed fragments, in the DFT code (27 atoms): 20 s on 8 vCPUs (AMD EPYC)."]}